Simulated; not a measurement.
{"formula": "Y2MnGa10", "space_group": "I4/mmm", "property": "relaxed structure and formation energy", "method": {"name": "r²SCAN", "program": "dft", "known_error": "On magnetic metals in our tests, it missed measured formation enthalpies by 0.08 eV per atom and volumes by 2% on average. Its competing phases and elements may have used any of our builds. Put on one zero, their energies agreed within 0.13 meV per atom in nine of ten, but about one magnetic run in fifty ended in another state."}, "notes": ["The hull is built from a list of measured and predicted phases of these elements, in the same method. Most of those were relaxed by a learned potential and then loosely by DFT, which in a few left the potential's cell as it was.", "In our tests the cohesive energies of 22 transition metals missed by 0.4 eV per atom on average, and a compound carries its elements' errors in proportion.", "The states at the Fermi level are averaged over about 0.1 eV.", "A label such as Ga1 counts that element's sites, in the structure's order.", "The formation energy is relative to hcp Y (ferromagnetic in r²SCAN, unlike the real metal; the moments lower that metal by about 40 meV per Y atom), antiferromagnetic δ-Mn (lower in r²SCAN than its usual form) and α-Ga.", "Our list of phases has no other structure of this formula, so none was compared.", "r²SCAN can give a metal moments that are too large, or that the real one lacks, and can choose the wrong order."], "caution": "Some of these results are doubtful; see the notes after them.", "structure": {"cell": {"a": 4.192, "c": 27.532}, "sites": [["Y", "4e", 0, 0, 0.14], ["Mn", "2a", 0, 0, 0], ["Ga", "4d", 0, 0.5, 0.25], ["Ga", "4e", 0, 0, 0.3037], ["Ga", "4e", 0, 0, 0.3907], ["Ga", "8g", 0, 0.5, 0.0522]], "relaxed_in": "r²SCAN", "before_relaxation": {"source": "a guess, made by putting other elements into a known structure and scaling its cell", "space_group": "I4/mmm", "cell": {"a": 4.292, "c": 25.701}, "sites": [["Y", "4e", 0, 0, 0.1454], ["Mn", "2a", 0, 0, 0], ["Ga", "4d", 0, 0.5, 0.25], ["Ga", "4e", 0, 0, 0.3026], ["Ga", "4e", 0, 0, 0.3956], ["Ga", "8g", 0, 0.5, 0.0495]]}}, "values": {"formation_energy_eV_per_atom": -0.346, "energy_above_hull_meV_per_atom": 71, "cohesive_energy_eV_per_atom": 3.41, "band_gap_eV": 0.0, "states_at_fermi_level_per_eV_per_atom": 0.26, "unenhanced_sommerfeld_coefficient_mJ_per_K2_per_mol_of_atoms": 0.61, "density_g_per_cm3": 6.38, "volume_Å3_per_atom": 18.6, "magnetic_order": "ferromagnetic", "kind_of_order_is_decided_in_this_method": false, "net_moment_μB_per_formula_unit": 2.41, "dimensions_of_bonding": 3, "is_polar": false, "nearest_neighbours_Å": {"Ga–Ga": 2.4, "Mn–Ga": 2.54, "Y–Ga": 3.08}, "neighbours": {"Y": "16 Ga at 3.08 to 3.68 Å", "Mn": "8 Ga at 2.54 Å [cube]", "Ga1": "8 Ga (4 at 2.56 and 4 at 2.96 Å) and 4 Y at 3.68 Å", "Ga2": "5 Ga (1 at 2.40 and 4 at 2.56 Å) and 4 Y at 3.34 Å", "Ga3": "5 Ga (1 at 2.40 and 4 at 2.62 Å) and 4 Y at 3.08 Å", "Ga4": "2 Mn at 2.54 Å, 7 Ga (2 at 2.62, 1 at 2.87 and 4 at 2.96 Å) and 2 Y at 3.20 Å"}, "shortest_distances_of_other_pairs_Å": {"Y–Mn": 3.86}, "lowest_mixture_of_other_formulas": [{"formula": "Y3Ga8", "space_group": "C2/m", "share_of_atoms": 0.508, "formation_energy_eV_per_atom": -0.64, "structure_is_by_analogy": true}, {"formula": "MnGa4", "space_group": "Im-3m", "share_of_atoms": 0.385, "formation_energy_eV_per_atom": -0.14, "structure_is_from": "the Materials Project"}, {"formula": "YGa6", "space_group": "P4/nbm", "share_of_atoms": 0.108, "formation_energy_eV_per_atom": -0.345, "structure_is_from": "the Materials Project"}], "energy_above_that_mixture_meV_per_atom": 71}, "notes_on_the_results": {"notes": ["DFT reaches this structure both by itself and after a learned potential has taken the relaxation's first steps. No distortion of lower symmetry was looked for, except any that an order of spins or orbitals brings, so the crystal may be unstable against one.", "The magnetic order is undecided, since the lowest states are too close to rank with confidence."]}, "run_times": {"relaxation_and_ground_state": ["The learned potential PET-OMat, first guess at the structure, which DFT may not use (13 atoms): 8 s on 4 vCPUs (AMD EPYC).", "r²SCAN single point, 5 runs (13 atoms): from 10 s (49 k-points, spin-polarised) to 21 s (200 k-points, spin-polarised, light settings) on 4 vCPUs (AMD EPYC), summing to 69 s.", "r²SCAN single point, 7 runs (spin-polarised): from 10 s (26 atoms, 72 k-points, light settings) to 2.5 min (52 atoms, 144 k-points, light settings) on 16 vCPUs (AMD EPYC), summing to 4.1 min.", "r²SCAN relaxation, 4 runs (spin-polarised): from 9 s (13 atoms, 81 k-points, 4 steps) to 43 s (26 atoms, 200 k-points, 6 steps) on 16 vCPUs (AMD EPYC), summing to 92 s.", "r²SCAN single point with band energies (13 atoms, 400 k-points, bands at 106 k-points, spin-polarised): 40 s on 16 vCPUs (AMD EPYC).", "Together these used 1.8 vCPU-hours."]}}